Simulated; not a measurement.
{"what": "The passage of one Au atom through monolayer 1T-SnS₂ with two S vacancies, one in each face and as close as they can be.", "series": ["Metals through monolayer 1T-SnS₂ with two S vacancies, one in each face and as close as they can be (the metal changes)", "Au through openings in monolayer 1T-SnS₂ (the opening changes)", "Au through sheets with two chalcogen vacancies, one in each face and as close as they can be (the sheet changes)"], "method": "Plane-wave PAW DFT in our DFT code, with a smooth cutoff about 420 eV, Gaussian smearing of 0.01 eV, a dipole correction and a search for lower electronic states at each minimum and top. Structures, and every value that names no other method, are from r²SCAN+rVV10 on Γ alone, at its own lattice constant. The values of HSE06+rVV10, rev-vdW-DF2, RPBE are single points at those structures, and not their own minima or saddles. HSE06's rVV10 has our DFT code's own fitted damping. RPBE has no dispersion. Each value under energies includes the change that r²SCAN+rVV10 gave on a Γ-centred 3×3 k-mesh. The periodic cell is neutral, with one guest, and the sheet free-standing, with no substrate, metal film or field. Energies are static, with no zero-point or thermal terms, and with collinear spin and no spin–orbit coupling.", "search": "The learned potential PET-MAD-S 1.6 proposed the structures: it dropped the atom on up to ten spots of each face (or of one, where they're alike) and put it at 16 random places in the sheet, all within 3.4 Å of the defect's middle, and relaxed 13 ways through, of which 2 had their minima relaxed in DFT. The minima and tops given here were then relaxed in r²SCAN+rVV10, with every atom free and the cell fixed, the tops by a climbing elastic band. The atom was also dropped into the widest channel, and straight over the potential's best landing, in r²SCAN+rVV10 itself. The path is the lowest over all those hops, which may be joined through copies by symmetry. Hops that looked far lower than the highest weren't climbed. No path was tried on which the atom stays behind in place of one of the sheet's, so a lower route may exist.", "lab_check": "The barriers are unchecked, as we found no measured one for a metal's passage through a known opening. Against related measurements, mostly on supported sheets or bulk crystals, r²SCAN+rVV10 missed two of our marks. Taking a top under the free atom's energy plus 0.3 eV as passable, it gave 4 of 5 reported outcomes (3 of them inferred with DFT's help), but not the only one that was blocked, Au at bilayer silica. For K on graphene it gave a binding 46% (0.46 eV) stronger, and a height just over 7% lower, than those on graphite, against marks of 25% and 7%. It met our marks on 6 bond lengths in graphene's holes (1.2% off on average; 4 are EXAFS fits of N-doped carbon powders) and on adatoms' sites and magnetism (5 of 6 right, but not Co's site).", "known_errors": "The search can miss a lower path or minimum. A second one, with other random starts and twice the effort, moved 5 of 58 random cases' barriers by over 0.1 eV: one down by 0.4 eV (53%), and four up by 8 to 14%. Another learned potential led DFT to a barrier over 0.1 eV lower in 2 of 27 (by 4 to 5%), and to such a deeper minimum in 1 of 28 (by 7% of its binding). Cells about twice as large moved 10 barriers by 0.05 eV on average (1.5% of their mean, but 45% of the smallest), and their binding energies by up to 7%, though the cases that depend most on the k-mesh weren't among them. In 4 cases VASP, on the same structures, differed by up to 0.02 eV in the barrier (at most 8%) and up to 0.13 eV in the binding energy (29% of that one).", "definitions": "A minimum counts if the guest has pulled none of the sheet's atoms from its place and lies within 4.2 Å of the defect's axis, or else only where no other was found. A landing is the lowest such one that an atom dropped from that side relaxed into, which can lie within the sheet, or at which the proposed paths stopped at over 2.0 Å from the middle on that side, if the way from there has the same top. A barrier is the path's top over that landing, so it leaves out the energy to get away again afterwards. The binding energy is the free atom's and the empty sheet's, less that of the deepest minimum that counts, which needn't lie on the path. A height is over the sheet's middle plane, as that lies about the atom. The solid metal is fcc Au. An atom is out of its place if it has lost over half of its bonds or, except at a landing, if the guest has taken its site. Such exchanges weren't searched for, and can lie much deeper.", "empty_sheet": {"cell": "Sn16S30", "unstrained_lattice_constant_A": 3.655, "faces_are_alike": true, "widest_straight_channel_radius_to_the_nuclei_A": 2.09, "cell_moment_muB": {"r²SCAN+rVV10": 0.0, "HSE06+rVV10": 0.0, "rev-vdW-DF2": 0.0, "RPBE": 0.0}, "highest_filled_and_lowest_empty_level_from_the_upper_vacuum_eV": {"r²SCAN+rVV10": [-6.17, -5.03], "HSE06+rVV10": [-6.42, -4.85]}, "about": "This is the lowest form that was found from starts near the plain cut. One whose atoms have hopped to other sites could be lower.", "largest_move_as_the_opening_relaxed_A": 0.64}, "free_atom_moment_muB": {"r²SCAN+rVV10": 1.0, "HSE06+rVV10": 1.0, "rev-vdW-DF2": 1.0, "RPBE": 1.0}, "outcome": "In r²SCAN+rVV10 the opening holds the atom 1.1 eV more tightly than the perfect sheet does, so getting away costs more than passing.", "energies": {"barrier_from_above_eV": {"r²SCAN+rVV10": 0.88, "HSE06+rVV10": 0.69, "rev-vdW-DF2": 1.0, "RPBE": 0.94}, "binding_energy_eV": {"r²SCAN+rVV10": 3.0, "HSE06+rVV10": 2.58, "rev-vdW-DF2": 2.67, "RPBE": 1.78}, "top_over_the_free_atom_eV": {"r²SCAN+rVV10": -2.12, "HSE06+rVV10": -1.89, "rev-vdW-DF2": -1.67, "RPBE": -0.84}, "deepest_minimum_over_the_solid_metal_eV": {"r²SCAN+rVV10": 0.81}, "top_over_the_solid_metal_eV": {"r²SCAN+rVV10": 1.69}, "deepest_minimum_over_an_adatom_on_the_perfect_sheet_eV": {"r²SCAN+rVV10": -1.11, "HSE06+rVV10": -0.91, "rev-vdW-DF2": -0.87, "RPBE": -0.91}, "top_over_an_adatom_on_the_perfect_sheet_eV": {"r²SCAN+rVV10": -0.23, "HSE06+rVV10": -0.22, "rev-vdW-DF2": 0.13, "RPBE": 0.03}}, "agreement": {"barrier_from_above": "The 4 functionals span 0.31 eV (35% of r²SCAN+rVV10's value), and agree on the sign.", "binding_energy": "The 4 functionals span 1.22 eV (41% of r²SCAN+rVV10's value), and agree on the sign.", "top_over_the_free_atom": "The 4 functionals span 1.28 eV (60% of r²SCAN+rVV10's value), and agree on the sign."}, "rates": {"about": "log₁₀ of the passages a second of an atom at the upper landing, by Arrhenius's law with an assumed, and not calculated, attempt frequency of 10¹³ per second. It leaves out getting away on the far side, and the atom's leaving by easier ways.", "at_100_C": {"r²SCAN+rVV10": 1.1, "HSE06+rVV10": 3.7, "rev-vdW-DF2": -0.5, "RPBE": 0.3, "spread_in_decades": 4.2}, "at_400_C": {"r²SCAN+rVV10": 6.4, "HSE06+rVV10": 7.8, "rev-vdW-DF2": 5.5, "RPBE": 6.0, "spread_in_decades": 2.3}}, "landing_from_above": {"height_A": 0.94, "nearest_neighbours_A": {"S": [2.64, 2.64], "Sn": [2.77, 2.79, 2.83]}, "guest_hirshfeld_moment_muB": 0.1, "guest_bader_charge_e": -0.24, "sheet_bonds_opened": ["S–Sn from 2.63 to 3.83 Å"], "largest_move_of_a_sheet_atom_A": 1.16, "cell_moment_muB": {"r²SCAN+rVV10": 1.0, "HSE06+rVV10": 1.0, "rev-vdW-DF2": 1.0, "RPBE": 1.0}, "highest_filled_and_lowest_empty_level_from_the_upper_vacuum_eV": {"r²SCAN+rVV10": [-5.51, -5.26], "HSE06+rVV10": [-5.69, -5.12]}}, "top_of_the_path": {"height_A": 0.02, "nearest_neighbours_A": {"Sn": [2.5, 2.51, 2.85]}, "guest_hirshfeld_moment_muB": 0.08, "guest_bader_charge_e": -0.46, "largest_move_of_a_sheet_atom_A": 0.85, "cell_moment_muB": {"r²SCAN+rVV10": 1.0, "HSE06+rVV10": 1.0, "rev-vdW-DF2": 1.0, "RPBE": 1.0}, "highest_filled_and_lowest_empty_level_from_the_upper_vacuum_eV": {"r²SCAN+rVV10": [-5.57, -5.22], "HSE06+rVV10": [-5.74, -5.05]}, "energy_of_bending_the_sheet_alone_eV": 2.09}, "path": {"about": "From above to below, in r²SCAN+rVV10, without the finer mesh. Energies count from the landing from above, and the images' include the smearing's entropy.", "steps": [{"minimum_eV": 0.0, "height_A": 0.94, "nearest_neighbours_A": {"S": [2.64, 2.64], "Sn": [2.77, 2.79, 2.83]}}, {"hop": "climbed", "top_eV": 0.91, "images_height_A": [0.94, 1.02, 1.0, 0.02, -0.66, -1.14, -0.95, -0.99, -0.94], "images_eV": [0.0, 0.22, 0.71, 0.91, 0.69, 0.49, 0.39, 0.24, 0.0], "images_cell_moment_muB": [1.0, 1.0, 1.0, 1.0, 1.0, 1.0, 1.0, 1.0, 1.0]}, {"minimum_eV": 0.0, "height_A": -0.94, "nearest_neighbours_A": {"S": [2.64, 2.64], "Sn": [2.77, 2.79, 2.83]}}], "crosses_this_far_from_the_axis_A": 0.3, "higher_paths_tops_eV": [1.15]}, "structures": {"about": "Cartesian positions in Å, from r²SCAN+rVV10, of the guest and of 24 of the sheet's atoms about its way.", "cell": [[14.62, 0.0, 0.0], [-7.31, 12.662, 0.0], [0.0, 0.0, 17.0]], "empty": ["Sn -0.93 1.43 -0.62", "Sn -2.73 4.71 -0.12", "S -0.83 3.43 1.08", "S -2.94 2.68 -1.66", "Sn 2.73 -4.71 0.12", "Sn 0.93 -1.43 0.62", "S 2.94 -2.68 1.66", "S 0.83 -3.43 -1.08", "Sn 2.96 1.70 -0.58", "S 4.48 0.63 1.28", "S 2.75 -0.53 -1.54", "Sn 0.91 4.70 -0.26", "S 2.71 3.53 1.17", "S 1.10 2.77 -1.89", "Sn 4.54 -1.55 -0.04", "S 4.83 2.78 -1.72", "S -4.83 -2.78 1.72", "Sn -4.54 1.55 0.04", "S -2.75 0.53 1.54", "S -4.48 -0.63 -1.28", "Sn -0.91 -4.70 0.26", "Sn -2.96 -1.70 0.58", "S -1.10 -2.77 1.89", "S -2.71 -3.53 -1.17"], "landing_from_above": ["Au 0.01 1.05 0.87", "Sn -0.82 1.24 -1.76", "Sn -2.66 4.69 -0.02", "S -0.79 3.54 1.31", "S -2.89 2.75 -1.70", "Sn 2.73 -4.74 0.09", "Sn 0.93 -1.50 0.25", "S 2.74 -2.59 1.60", "S 0.86 -3.58 -1.30", "Sn 2.63 1.60 -0.05", "S 4.53 0.56 1.49", "S 2.73 -0.57 -1.46", "Sn 0.90 4.74 -0.11", "S 2.72 3.76 1.41", "S 1.09 2.88 -1.89", "Sn 4.54 -1.53 0.05", "S 4.57 2.63 -1.44", "S -4.75 -2.73 1.69", "Sn -4.49 1.55 -0.04", "S -2.53 0.51 1.35", "S -4.50 -0.63 -1.33", "Sn -0.91 -4.74 0.14", "Sn -2.92 -1.72 0.45", "S -0.98 -2.70 1.71", "S -2.73 -3.56 -1.27"], "top_of_the_path": ["Au 0.31 0.13 -0.06", "Sn -0.85 2.02 -1.22", "Sn -2.74 4.80 -0.22", "S -0.84 3.52 0.84", "S -3.04 2.80 -1.87", "Sn 2.76 -4.82 0.25", "Sn 0.90 -1.98 1.15", "S 3.03 -2.84 1.88", "S 0.85 -3.54 -0.86", "Sn 2.73 1.56 -0.54", "S 4.43 0.58 1.29", "S 2.88 -0.66 -1.73", "Sn 0.95 4.87 -0.42", "S 2.60 3.66 1.11", "S 1.08 3.16 -2.28", "Sn 4.52 -1.52 -0.10", "S 4.69 2.71 -1.67", "S -4.78 -2.75 1.74", "Sn -4.52 1.51 0.05", "S -2.68 0.56 1.54", "S -4.42 -0.64 -1.27", "Sn -0.92 -4.87 0.39", "Sn -2.87 -1.66 0.64", "S -1.14 -2.96 2.19", "S -2.58 -3.48 -1.05"]}, "run_times": ["relaxation with r²SCAN+rVV10 in our DFT code (3 atoms): 7 s on 8 vCPUs (AMD EPYC).", "starting structures, relaxed by the learned potential PET-MAD-S 1.6 (46 atoms): 40 s on 4 vCPUs (AMD EPYC).", "r²SCAN+rVV10 relaxations in our DFT code, with searches for lower electronic states, 26 runs (46 to 47 atoms): 23 to 287 s each on 16 vCPUs (AMD EPYC, Intel Xeon).", "a search for resting places and paths, by the learned potential PET-MAD-S 1.6 (47 atoms): 1,289 s on 8 vCPUs (AMD EPYC).", "r²SCAN+rVV10 climbing elastic band in our DFT code, with a search for lower electronic states at its top, 6 runs (47 atoms): 325 to 733 s each on 16 vCPUs (AMD EPYC, Intel Xeon).", "single points in our DFT code, with searches for lower electronic states, by r²SCAN+rVV10, rev-vdW-DF2, RPBE, 4 runs (1 to 47 atoms): 47 to 760 s each on 16 vCPUs (AMD EPYC, Intel Xeon).", "HSE06+rVV10 single point in our DFT code, started from r²SCAN+rVV10's, with searches for lower electronic states, 2 runs (47 atoms): 38 to 39 s each on one H100.", "single points in our DFT code, with searches for lower electronic states, by r²SCAN+rVV10 (46 atoms): 179 s on 16 vCPUs (Intel Xeon).", "HSE06+rVV10 single point in our DFT code, started from r²SCAN+rVV10's, with searches for lower electronic states, 2 runs (1 to 46 atoms): 10 to 18 s each on one H200.", "r²SCAN+rVV10 relaxation of the solid metal in our DFT code (1 atoms): 17 s on 8 vCPUs (AMD EPYC)."]}